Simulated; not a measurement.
{"formula": "SiTe", "space_group": "Cm", "property": "infrared spectrum", "method": {"name": "r²SCAN+rVV10, from the harmonic vibrations at Γ and the Born charges, with the response to a field in r²SCAN", "program": "dft", "known_error": "In our tests of r²SCAN on 200 measured infrared and Raman lines of 41 crystals, half of the frequencies were within 1.6% and nine in ten within 7%, soft ones worst, but no intensity was compared with a measurement."}, "notes": ["By symmetry, the optical modes are 5A′ + 4A″, seen in both Raman and infrared spectra.", "Only a few kinds of bond are examined in naming a mode's motion, so it may also stretch others.", "The lines are at their harmonic, transverse frequencies. Stability away from Γ wasn't calculated. Intensities are areas, averaged over directions and for a mole of the formula as it's written. A relative one has the largest as 100. Brackets give the direction of the field that is absorbed. Only the main shares of the kinetic energy are given.", "The values leave out spin–orbit coupling.", "The remaining notes are on the crystal's structure and ground state.", "Without spin–orbit coupling, a narrow gap in r²SCAN+rVV10 of a compound of Sb, Te, Hg or Tl can be too wide as well as too narrow."], "caution": "Some of these results are doubtful; see the notes after them.", "values": {"infrared_active_lines": 9, "strongest_line_cm-1": 263, "its_intensity_km_per_mol": 194, "total_intensity_km_per_mol": 297, "highest_polar_longitudinal_frequency_cm-1": 491, "lines": [{"frequency_cm-1": 43, "symmetry": "A″ (∥ b)", "relative_intensity": 0, "raman_active": true, "kinetic_energy": "Te 100%"}, {"frequency_cm-1": 80, "symmetry": "A′ (⊥ b)", "relative_intensity": 15, "raman_active": true, "kinetic_energy": "Si 75%, Te 25%"}, {"frequency_cm-1": 106, "symmetry": "A″ (∥ b)", "relative_intensity": 0, "raman_active": true, "kinetic_energy": "Te 93%"}, {"frequency_cm-1": 153, "symmetry": "A′ (⊥ b)", "relative_intensity": 2, "raman_active": true, "kinetic_energy": "Te 90%"}, {"frequency_cm-1": 263, "symmetry": "A′ (⊥ b)", "relative_intensity": 100, "raman_active": true, "kinetic_energy": "Si 82%, Te 18%"}, {"frequency_cm-1": 313, "symmetry": "A″ (∥ b)", "relative_intensity": 0, "raman_active": true, "kinetic_energy": "Si 93%"}, {"frequency_cm-1": 362, "symmetry": "A″ (∥ b)", "relative_intensity": 9, "raman_active": true, "kinetic_energy": "Si 82%, Te 18%"}, {"frequency_cm-1": 430, "symmetry": "A′ (⊥ b)", "relative_intensity": 7, "raman_active": true, "kinetic_energy": "Si 97%", "motion": "stretches Si–Si"}, {"frequency_cm-1": 488, "symmetry": "A′ (⊥ b)", "relative_intensity": 21, "raman_active": true, "kinetic_energy": "Si 100%", "motion": "stretches Si–Si"}]}, "structure": {"cell": {"a": 4.872, "b": 13.994, "c": 4.088, "beta": 118.09}, "sites": [["Si", "2a", 0, 0, 0], ["Si", "2a", 0.2804, 0, 0.6528], ["Te", "4b", 0.1362, 0.3577, 0.7643]], "relaxed_in": "r²SCAN+rVV10", "starting_structure": "a calculated one from the Alexandria database"}, "ground_state": {"method": "r²SCAN+rVV10", "program": "dft", "energy_above_hull_meV_per_atom": 113, "magnetic_order": "none"}, "notes_on_the_results": {"notes": ["The Born charges, as means over directions and each element's atoms, are 1.23 for Si and −1.23 for Te. A line's dipole needn't follow from the mean Born charges, since their principal values run from 0.40 to 2.74 for Si and from −2.16 to −0.58 for Te.", "The stiffness against its softest strain is too small, or too uncertain, to tell whether the structure is mechanically stable.", "The remaining notes are on the crystal's structure and ground state.", "Another structure of this formula, one from Alexandria in space group Cmc2_1, lies 55 meV per atom below the crystal."]}, "run_times": {"this_property": ["r²SCAN+rVV10 finite-difference Γ-point phonons with their ground state (4 atoms, 189 k-points): 62 s on 16 vCPUs (Intel Xeon).", "r²SCAN DFPT permittivity and Born charges with their ground state (4 atoms, 189 k-points, 750-point k-mesh for the density and further k-points of its own for the field's response): 90 s on 16 vCPUs (Intel Xeon).", "Together these used 41 vCPU-minutes."]}}